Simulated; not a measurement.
{"formula": "C8H20I4N2Pb", "space_group": "P2_1/c", "property": "orbital make-up of the electronic states", "method": {"name": "r²SCAN+rVV10, with Löwdin's projections of the states", "program": "our DFT code", "known_error": "In our tests on 61 crystals, our DFT code and VASP agreed within 0.05 eV on a centre and 1 point on a share nine times in ten, but another choice of orbitals often changes a share by 10 to 60% of itself, and typically moves a centre by 0.1 eV, or by 0.3 for an early metal's d and 0.7 for a metal's p."}, "notes": ["Our DFT code projects the states on free atoms' orbitals, made orthogonal by Löwdin's method, and our own script averages over energy, so counts and shares are approximate.", "A shell's centre is the mean energy of the middle 80% of its filled states, over all its element's atoms, and its marks are the means around their 10% and 90% points. Its count includes its share of the bonds, so a formally empty shell has one too.", "What a shell has below the lowest energy that is counted, as in the 2s bands of N, O and F, is left out, so its count can be short.", "Energies are from the valence-band top, and states are counted down to −12 eV, or −17 for Pb 6s. A shell may have gaps between its marks, so its centre is a mean and needn't be a level. Weight in a distant band can pull a mark far out, and the centre too.", "The shares of the highest filled and the lowest empty state are means over any states that are degenerate with them. Those within 0.3 eV can differ, since a flatter band nearby can outweigh that state.", "The rest of the states lies in shells that aren't named, such as most elements' outer s, or in no orbital, as between the atoms.", "These states are calculated without spin–orbit coupling, which would split I 5p and Pb 6p.", "The remaining notes are on the crystal's structure and ground state.", "Without spin–orbit coupling, the gap in r²SCAN+rVV10 of a halide of Tl or Pb is typically about 10% too narrow.", "With spin–orbit coupling a gap in r²SCAN+rVV10 is usually too narrow, so it needn't be nearer the real one than the gap without."], "caution": "The crystal's structure or ground state is in some doubt; see the notes after the results.", "structure": {"cell": {"a": 12.09, "b": 8.662, "c": 8.779, "beta": 96.49}, "sites": [["N", "4e", 0.2113, 0.0814, 0.624], ["H", "4e", 0.1275, 0.0608, 0.6184], ["H", "4e", 0.2226, 0.1898, 0.5787], ["H", "4e", 0.2101, 0.5726, 0.9396], ["H", "4e", 0.2409, 0.0834, 0.7394], ["H", "4e", 0.2751, 0.6429, 0.1169], ["H", "4e", 0.3623, 0.1057, 0.4138], ["H", "4e", 0.3768, 0.662, 0.8198], ["H", "4e", 0.4194, 0.1696, 0.6879], ["H", "4e", 0.4467, 0.7186, 0.998], ["H", "4e", 0.4703, 0.5195, 0.2209], ["Pb", "2a", 0, 0, 0], ["C", "4e", 0.2667, 0.5425, 0.0411], ["C", "4e", 0.3781, 0.0111, 0.4972], ["C", "4e", 0.4329, 0.6212, 0.9181], ["C", "4e", 0.4563, 0.0713, 0.6335], ["I", "4e", -0.0032, 0.6854, 0.187], ["I", "4e", 0.2687, 0.0229, 0.0268]], "relaxed_in": "r²SCAN+rVV10", "starting_structure": "a measured one from the Crystallography Open Database"}, "values": {"filled_shells": {"N 2p": {"electrons_per_atom": 3.7, "centre_eV": -8.6, "lower_mark_eV": -9.9, "upper_mark_eV": -5.7}, "H 1s": {"electrons_per_atom": 0.6, "centre_eV": -5.89, "lower_mark_eV": -9.9, "upper_mark_eV": -2.7}, "Pb 6s": {"electrons_per_atom": 2.0, "centre_eV": -7.02, "lower_mark_eV": -9.2, "upper_mark_eV": -1.5}, "Pb 6p": {"electrons_per_atom": 1.5, "centre_eV": -2.96, "lower_mark_eV": -9.3, "upper_mark_eV": -1.7}, "C 2p": {"electrons_per_atom": 3.0, "centre_eV": -5.11, "lower_mark_eV": -9.1, "upper_mark_eV": -2.6}, "I 5p": {"electrons_per_atom": 5.5, "centre_eV": -1.34, "lower_mark_eV": -2.6, "upper_mark_eV": -0.7}}, "shares_within_0.3_eV_of_the_valence_band_top_percent": {"I 5p": 77, "Pb 6s": 19, "Pb 6p": 2, "the rest": 1}, "shares_within_0.3_eV_of_the_conduction_band_bottom_percent": {"Pb 6p": 76, "I 5p": 9, "H 1s": 1, "the rest": 13}, "shares_of_the_highest_filled_state_percent": {"I 5p": 77, "Pb 6s": 22, "the rest": 1}, "shares_of_the_lowest_empty_state_percent": {"Pb 6p": 79, "I 5p": 7, "the rest": 13}}, "ground_state": {"method": "r²SCAN+rVV10", "program": "our DFT code", "energy_above_hull_meV_per_atom": 44, "magnetic_order": "none"}, "notes_on_the_results": {"notes": ["The remaining notes are on the crystal's structure and ground state.", "The ground state's band edges weren't searched for again with spin–orbit coupling, so its gap with that may be too wide."]}, "run_times": {"this_property": ["Our DFT code, r²SCAN+rVV10 single point with density of states (70 atoms, 3×3×3 k-mesh, 245-point k-mesh for the density of states): 2.2 min on 16 vCPUs (AMD EPYC)."]}}